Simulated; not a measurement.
{"material": "amorphous Ge₂As₃Se₅", "defect": "electrons trapped by the film itself, singly and as a closed-shell pair", "method": "These results are calculated by density functional theory, in the hybrid HSE06 unless a key names another functional. The film is modelled by 6 periodic cells, with no surface, which were chosen from 10 for a low energy and a wide gap. First a learned NEP potential quenched them from the melt at about 0.5 K/ps under 0.3 GPa, and the learned PET-MAD-S 1.6 annealed those. r²SCAN then aged each by keeping whichever of over 100 local disturbances lowered it, and r²SCAN+rVV10 relaxed it to zero stress. Plain r²SCAN then relaxed its atoms once more. Each site is one cell, with the deepest trap that was found in it at each charge. A pair can lie elsewhere than a single carrier, or switch several bonds, so U needn't be one trap's. A plane-wave PAW code relaxed each charge at fixed volume and spin, first in r²SCAN (500 eV) from distorted starts and from the neighbouring charges' structures, and then in HSE06 (450 eV) from the best of those, at Γ. Spin–orbit coupling and zero-point motion are left out. Charged cells have Kumagai and Oba's correction, and vertical levels that of Gake et al., both in our own code, with the film's dielectric constants from perturbation theory in r²SCAN, at Γ in one to three of its cells.", "known_error": "The cell's size and the search weren't tested for this film. In oxides and nitrides each moved a site's level in HSE06 by about 0.2 eV, which is as large as many of these depths. A pair of carriers is seldom located here, and counts as trapped even where it isn't located.", "check_against_measurements": "Only one quantity was checked in a chalcogenide glass. In As₂Se₃, HSE06's U of a trapped electron or hole averaged −0.39 eV, with a standard deviation of 0.31 over 12 values, against −0.72 for native defects from photoconductivity. That has the right sign, but misses our bar of 0.3 eV, and the measured defects needn't be these.", "definitions": "A level is the Fermi level at which two relaxed charges are equal in energy, whatever barrier lies between them. A vertical level keeps the atoms of its first charge, and has no attraction between electron and hole. Each method's edges are its own highest filled and lowest empty levels of the same cell with nothing added. They can be tail states, and they and the film's own traps can lie on the miscoordinated atoms that a fast quench leaves. U is the level at which a charge gains an electron less that at which it loses one. A carrier counts as spread if under about half of it lies in a sphere of 15 atoms' volume. So small a cell can't hold a shallow, hydrogen-like state. A state with no unpaired electron is spin-restricted. Each method has its own state of each charge, which is the lowest that it found, except that one with a spread carrier has to be 0.7 eV lower to count. Charges that weren't tried can be lower, as the film itself can trap further carriers. A bond is any contact within 0.45 Å of the covalent radii's sum that no third atom bridges at over 80°. An atom's spin or share is that in its Voronoi cell.", "charges_tried": ["0", "−1", "−2"], "site": "1 of 6", "the_host_cells_atoms_by_number_of_bonds_in_r2scan": {"As": {"3": 29, "4": 1}, "Ge": {"2": 1, "3": 2, "4": 17}, "Se": {"1": 1, "2": 47, "3": 2}}, "structure_before_relaxing_made_from_the_r2scan_host": {"lattice_angstrom": [[14.226, -0.249, -0.208], [-0.249, 13.793, 0.114], [-0.209, 0.113, 14.45]], "positions_angstrom": {"As1": [5.47, 13.07, 6.94], "As2": [0.61, 6.91, 1.9], "As3": [11.36, 1.96, 4.54], "As4": [5.26, 7.8, 11.48], "As5": [0.46, 9.34, 1.55], "As6": [2.86, 9.8, 1.78], "As7": [9.69, 13.2, 0.65], "As8": [3.36, 3.36, 6.84], "As9": [1.08, 8.92, 10.08], "As10": [11.56, 5.59, 12.02], "As11": [2.63, 12.19, 4.41], "As12": [4.16, 2.52, 3.32], "As13": [1.13, 5.14, 9.54], "As14": [1.08, 3.56, 5.92], "As15": [14.14, -0.03, 5.96], "As16": [3.01, 3.58, 9.26], "As17": [0.16, 9.43, 13.52], "As18": [5.28, 3.86, 1.54], "As19": [5.11, 12.49, 4.58], "As20": [0.62, 11.91, 13.55], "As21": [3.57, 9.19, 12.64], "As22": [2.29, 5.15, 4.35], "As23": [1.79, 1.39, 9.19], "As24": [10.52, 10.62, 7.63], "As25": [3.42, 12.11, 8.02], "As26": [11.05, 11.75, 13.85], "As27": [1.55, 7.86, 12.22], "As28": [8.53, 7.75, 6.59], "As29": [3.96, 8.02, 0.4], "As30": [2.45, 10.6, 6.32], "Ge31": [8.56, 8.1, 2.71], "Ge32": [6.78, 8.03, 13.44], "Ge33": [9.01, 3.06, 10.95], "Ge34": [6.05, 1.03, 3.9], "Ge35": [2.87, 1.97, 14.28], "Ge36": [6.27, 5.15, 4.76], "Ge37": [8.98, 2.3, 3.76], "Ge38": [9.39, 13.44, 10.03], "Ge39": [12.76, 12.9, 9.99], "Ge40": [12.74, 10.2, 6.59], "Ge41": [2.23, 0.72, 11.51], "Ge42": [8.93, 11.13, 12.74], "Ge43": [12.77, 12.53, 4.18], "Ge44": [6.87, 4.82, 12.3], "Ge45": [12.55, 1.73, 2.33], "Ge46": [10.15, 5.53, 4.68], "Ge47": [12.94, 8.11, 9.39], "Ge48": [5.74, 9.62, 7.62], "Ge49": [9.79, 11.52, 2.45], "Ge50": [13.03, 4.22, 0.51], "Se51": [8.71, 4.57, 3.03], "Se52": [3.52, 0.7, 1.88], "Se53": [11.17, 9.99, 1.29], "Se54": [3.2, 4.15, 0.32], "Se55": [7.73, 1.05, 2.15], "Se56": [6.96, 7.58, 4.73], "Se57": [10.83, 13.02, 8.07], "Se58": [9.13, 5.43, 6.84], "Se59": [7.46, 5.93, 14.28], "Se60": [13.74, 1.51, 9.54], "Se61": [11.34, 9.85, 9.78], "Se62": [13.76, 4.83, 12.83], "Se63": [0.94, 7.14, 4.3], "Se64": [6.03, 9.2, 0.74], "Se65": [-0.03, 12.14, 7.79], "Se66": [8.53, 1.59, 9.13], "Se67": [11.15, 0.08, 11.62], "Se68": [12.47, 6.33, 1.45], "Se69": [11.31, 2.57, 0.49], "Se70": [12.12, 4.26, 4.58], "Se71": [7.97, 10.43, 3.4], "Se72": [11.29, 3.2, 11.51], "Se73": [12.02, 5.95, 9.71], "Se74": [7.21, 11.45, 7.22], "Se75": [7.58, 1.79, 5.62], "Se76": [2.34, 7.18, 9.0], "Se77": [1.52, 12.14, 11.35], "Se78": [8.18, 11.48, 10.49], "Se79": [0.3, 3.31, 2.18], "Se80": [0.78, 1.55, 13.22], "Se81": [12.27, 8.77, 12.62], "Se82": [6.82, 7.66, 8.34], "Se83": [4.66, 5.48, 11.72], "Se84": [4.37, 9.27, 5.69], "Se85": [10.45, 12.67, 4.52], "Se86": [7.47, 12.41, 14.12], "Se87": [2.16, 0.45, 5.37], "Se88": [13.21, 13.34, 2.01], "Se89": [3.84, 5.68, 6.18], "Se90": [5.11, 5.93, 2.7], "Se91": [7.49, 2.58, 12.74], "Se92": [13.27, 7.97, 7.01], "Se93": [4.32, 1.13, 12.59], "Se94": [10.61, 7.76, 4.22], "Se95": [8.29, 5.26, 10.43], "Se96": [2.92, 11.7, 0.29], "Se97": [4.37, 10.42, 9.38], "Se98": [-0.15, 4.8, 7.56], "Se99": [13.26, 10.23, 4.28], "Se100": [8.9, 8.76, 12.79]}}, "gap_in_hse06_ev": 1.86, "gap_in_r2scan_ev": 1.36, "levels": [{"charges": "0/−1", "above_valence_edge_in_hse06_ev": 1.56, "below_conduction_edge_in_hse06_ev": 0.29, "above_valence_edge_in_r2scan_ev": 1.2}, {"charges": "−1/−2", "above_valence_edge_in_hse06_ev": 1.37, "below_conduction_edge_in_hse06_ev": 0.49, "above_valence_edge_in_r2scan_ev": 1.08}, {"charges": "0/−2", "above_valence_edge_in_hse06_ev": 1.47, "below_conduction_edge_in_hse06_ev": 0.39, "above_valence_edge_in_r2scan_ev": 1.14}], "vertical_levels": [{"from_charge": "−1", "to_charge": "0", "above_valence_edge_in_hse06_ev": 0.87, "below_conduction_edge_in_hse06_ev": 0.99}, {"from_charge": "−1", "to_charge": "−2", "above_valence_edge_in_hse06_ev": 1.86, "below_conduction_edge_in_hse06_ev": 0.0, "notes_on_hse06": ["Here it lies within the conduction band."]}], "u_by_charge_in_hse06_ev": {"−1": -0.19}, "states_in_hse06": [{"charge": "0", "unpaired_electrons": 0, "lowest_of_the_charges_tried_at_fermi_levels": "below 1.47 eV", "unpaired_electrons_tried_in_either_method": [0], "starts": {"HSE06": 1, "r²SCAN": 5}, "largest_force_ev_per_angstrom": 0.043}, {"charge": "−1", "unpaired_electrons": 1, "carriers": "bound", "correction_included_in_hse06_ev": 0.13, "atoms_with_most_spin": [{"atom": "As3", "spin": 0.28, "bonds": "Se at 2.39, Ge at 2.47, Ge at 2.73 Å"}, {"atom": "Se55", "spin": 0.23, "bonds": "Ge at 2.37, Ge at 2.56 Å"}, {"atom": "Ge37", "spin": 0.16, "bonds": "Se at 2.44, Se at 2.56, Se at 2.56, As at 2.73 Å"}], "other_minima": [{"uncorrected_energy_over_this_in_hse06_ev": 0.24, "unpaired_electrons": 1}], "unpaired_electrons_tried_in_either_method": [1], "starts": {"HSE06": 6, "r²SCAN": 17}, "largest_force_ev_per_angstrom": 0.029, "relaxed_positions_of_atoms_that_moved_over_0.15_angstrom": {"As3": [11.51, 2.07, 4.64], "As7": [9.5, 13.25, 0.68], "As26": [10.97, 11.86, 13.94], "Ge36": [6.55, 5.06, 4.62], "Ge37": [9.05, 2.1, 3.45], "Se52": [3.31, 0.71, 1.94], "Se53": [11.11, 10.12, 1.35], "Se55": [7.36, 0.98, 1.89], "Se69": [11.26, 2.65, 0.62], "Se75": [7.6, 1.76, 5.39], "Se91": [7.4, 2.57, 12.61], "Se93": [4.27, 1.0, 12.68]}}, {"charge": "−2", "unpaired_electrons": 0, "carriers": "paired, and not located", "lowest_of_the_charges_tried_at_fermi_levels": "above 1.47 eV", "correction_included_in_hse06_ev": 0.49, "shortest_new_or_shortened_bonds_of_the_film": ["As3–As15 at 2.64 Å"], "unpaired_electrons_tried_in_either_method": [0], "starts": {"HSE06": 1, "r²SCAN": 21}, "largest_force_ev_per_angstrom": 0.038, "relaxed_positions_of_atoms_that_moved_over_0.15_angstrom": {"As3": [11.84, 1.94, 4.6], "As7": [9.41, 13.22, 0.66], "As11": [2.35, 12.34, 4.54], "As12": [3.98, 2.61, 3.28], "As15": [13.64, 0.41, 5.78], "As19": [4.81, 12.62, 4.63], "As22": [2.37, 5.27, 4.43], "As26": [10.9, 11.88, 13.9], "As28": [8.56, 7.75, 6.41], "As30": [2.36, 10.67, 6.41], "Ge34": [5.83, 1.06, 3.8], "Ge36": [6.63, 4.99, 4.57], "Ge37": [8.98, 1.87, 3.33], "Ge39": [12.92, 12.65, 9.88], "Ge40": [12.8, 10.29, 6.74], "Ge43": [12.58, 12.64, 4.18], "Ge45": [12.73, 1.75, 2.33], "Ge46": [10.22, 5.41, 4.6], "Ge49": [9.61, 11.54, 2.45], "Se52": [3.2, 0.77, 1.94], "Se54": [3.25, 4.15, 0.14], "Se55": [7.17, 0.95, 1.85], "Se56": [6.97, 7.49, 4.6], "Se60": [13.81, 1.34, 9.48], "Se65": [0.03, 12.03, 8.03], "Se67": [11.03, 0.16, 11.71], "Se69": [11.29, 2.66, 0.66], "Se70": [12.35, 4.3, 4.63], "Se74": [7.14, 11.56, 7.11], "Se75": [7.51, 1.73, 5.34], "Se79": [0.42, 3.33, 2.04], "Se82": [6.85, 7.74, 8.19], "Se83": [4.69, 5.53, 11.51], "Se85": [10.25, 12.65, 4.5], "Se86": [7.29, 12.29, 14.09], "Se87": [1.78, 0.64, 5.38], "Se88": [13.07, 13.29, 1.95], "Se91": [7.4, 2.56, 12.54], "Se93": [4.27, 0.97, 12.72], "Se99": [13.28, 10.4, 4.41]}}], "converged_relaxations_on_16_vcpus": {"HSE06": {"count": 8, "median_seconds": 474, "longest_seconds": 844}, "r²SCAN": {"count": 43, "median_seconds": 88, "longest_seconds": 153}}}